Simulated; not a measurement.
{"material": "amorphous SiO₂/largely crystalline HfO₂ with an oxide layer of 75% Ac and 25% Eu", "family": "dipole layers between amorphous silica and largely crystalline hafnia", "design": {"dopant": "Eu", "codopant": "Ac", "share": 75}, "added_cations_1e14_per_cm2": {"Ac": 5.44, "Eu": 1.81}, "method": "Learned potentials made this structure. NEP89 quenched the two films, and PET-MAD relaxed them, and then, with every mass set to 25 u, melted the middle of the stack at 5000 K, held it at 3200 K for 4.5 ps, cooled it to 1400 K in 9 ps and then to 100 K, and relaxed it. r²SCAN in VASP at 420 eV (PAW, Γ point, dipole correction) then relaxed it for up to 12 steps, towards 0.12 eV/Å. Atoms tagged 0 stayed where the potentials put them, and those tagged 2 moved as one body. A threshold shift is the vacuum step of a blank, which is the same stack with a layer of HfO₂, less this stack's. The learned potential is poor for open 4f shells, so it melted Y in place of Eu, and only the DFT relaxation tells the two apart. There Eu is trivalent, with its 4f electrons held in the core, so their levels are left out of the gap. Our DFT code has no PAW file of Eu, Gd or Yb with 4f in the core, so VASP calculated these cells. The undoped ones are our DFT code's.", "check_against_measurements": "This method missed its check: for six elements, differences between mean shifts were 0.32 V off, where 0.25 was allowed and predicting no change gives 0.44. That supports a large change's direction, and not its size. The other quantities are unchecked. No measured shift was compared for Ac. No measured shift was compared for Eu.", "limits": "There is no silicon channel, gate metal or fixed charge, and the layer was put at the interface by hand. The potentials have no explicit long-range electrostatics. PET-MAD's energies favour large dipoles more than r²SCAN's do, so it probably exaggerates differences between layers. The slab's free faces can set its gap. The melt's height is fixed by an assumed volume for each oxide, which the added thickness mostly repeats.", "note": "This is one small glass. Its step scatters from glass to glass by 0.6 to 1.2 V, depending on the layer, so only the mean of many is a prediction. A state's shares are of its weight inside VASP's PAW spheres, and another division would give other shares.", "zero_of_the_shifts": "The blank only adds HfO₂ to HfO₂, which should shift nothing, yet its vacuum step lies 0.26 ± 0.05 V from that of the stack with no layer, for an unknown cause. So the zero of these shifts is unsure by about that much, and those from the blank were mostly more negative than the measured ones.", "threshold_shift_of_all_cells_V": {"mean": -0.591, "standard_error": 0.068, "cells": 127, "mean_from_the_stack_with_no_layer": -0.326}, "r2SCAN": {"vacuum_step_hafnia_less_silica_eV": -1.384, "slab_gap_eV": 3.923, "highest_filled_state_shares": {"O": 0.9, "Si": 0.0, "Hf": 0.04, "Eu": 0.04, "Ac": 0.01}, "lowest_empty_state_shares": {"O": 0.17, "Si": 0.0, "Hf": 0.8, "Eu": 0.0, "Ac": 0.03}, "threshold_shift_V": 0.408, "largest_force_left_eV_per_angstrom": 0.089, "dopants": {"Ac": {"effective_coordination_number": 5.71, "oxygen_bond_angstrom": 2.549, "share_of_its_oxygens_on_Si": 0.28, "share_of_its_oxygens_on_Hf": 0.75}, "Eu": {"effective_coordination_number": 5.71, "oxygen_bond_angstrom": 2.313, "share_of_its_oxygens_on_Si": 0.31, "share_of_its_oxygens_on_Hf": 0.62}}, "Si_O_Si_bridges": 44, "oxygens_on_one_Si": 8, "O_O_bonds": 0}, "structure_from_the_learned_potentials": {"cell_angstrom": [10.5, 10.5, 30.0], "elements": "O O O O O O Si O Si Si Si O O O O O Si Si Si O O O O O O Si Si Si O O O Si O O O O Si O O O O Si O O O O Si Si O O Si Si O O Si O O O O O Si Si Si Si O O O Si O O O Si O O Hf O O Hf O Hf O O O Hf O Hf O O O O Hf O Hf Hf Hf Hf O O O O O O Hf O O O Hf O Hf O O O O Hf O O Hf Hf O O O Hf O O Hf O Hf O O O Hf Hf O O O Hf Hf O O O O Hf O O O O Eu Ac Ac O O O O Ac O Ac O Ac O Eu Ac O O O", "tags": "10111001101101000101001001100010000101111001000010001111001111100101010121112212222122111221211121121122211112112222121221122112211122122111222111111111111111111111", "positions_angstrom": [[7.868, 2.672, 9.864], [5.072, 6.774, 6.61], [5.445, 6.149, 10.092], [7.814, 4.255, 11.853], [1.356, 8.458, 12.055], [7.881, 7.636, 6.272], [1.552, 8.604, 6.615], [6.35, 8.302, 11.115], [3.849, 6.122, 9.847], [4.148, 9.952, 6.447], [8.133, 0.042, 11.804], [3.194, 7.64, 10.14], [2.979, 3.093, 6.517], [3.392, 2.982, 12.256], [3.766, 5.393, 8.339], [9.77, 1.144, 8.704], [4.413, 2.364, 6.748], [6.566, 8.348, 12.73], [8.202, 1.289, 9.108], [3.144, 5.12, 10.879], [1.189, 4.68, 8.098], [5.832, 3.13, 6.44], [8.722, 3.263, 14.673], [2.469, 7.542, 7.479], [9.342, 5.638, 5.551], [1.64, 8.169, 10.433], [4.342, 1.699, 11.832], [9.357, 4.074, 5.998], [6.7, 7.83, 8.464], [0.802, 9.751, 7.478], [0.864, 6.84, 9.948], [0.252, 5.694, 8.96], [4.373, 0.968, 5.9], [9.897, 6.681, 7.959], [2.63, 5.498, 6.016], [8.047, 6.502, 10.442], [3.447, 0.871, 8.901], [8.288, 1.648, 12.204], [1.028, 9.604, 9.881], [4.359, 5.46, 13.198], [9.673, 5.659, 12.664], [7.42, 2.819, 6.72], [1.883, 1.278, 8.718], [5.184, 8.001, 13.552], [0.444, 3.66, 5.91], [4.423, 2.023, 8.336], [1.805, 4.212, 6.642], [0.62, 0.262, 8.718], [5.809, 2.418, 11.533], [3.784, 10.035, 8.04], [9.432, 7.019, 6.419], [6.34, 7.835, 6.886], [4.445, 0.791, 13.132], [9.916, 4.807, 10.086], [6.663, 7.207, 9.975], [0.39, 9.376, 14.258], [8.34, 2.939, 5.312], [7.462, 1.465, 7.653], [7.644, 7.37, 13.361], [3.814, 0.881, 10.508], [3.217, 4.595, 12.405], [8.912, 5.393, 11.252], [4.794, 6.59, 14.306], [3.541, 6.37, 7.064], [8.438, 3.956, 7.396], [7.796, 0.11, 10.176], [2.795, 9.296, 5.742], [7.359, 2.768, 11.388], [5.598, 9.187, 6.322], [7.022, 9.939, 12.842], [0.24, 7.899, 5.875], [0.476, 9.788, 12.656], [7.771, 3.081, 22.67], [6.423, 1.434, 20.465], [8.138, 6.82, 20.491], [2.612, 9.847, 16.115], [7.77, 10.082, 22.67], [3.932, 1.327, 23.167], [9.207, 6.892, 15.786], [1.267, 6.576, 24.262], [7.814, 1.329, 24.627], [10.299, 6.578, 22.868], [10.298, 3.078, 22.87], [9.854, 5.491, 17.218], [2.562, 4.827, 24.638], [1.267, 3.076, 24.263], [8.861, 2.346, 18.623], [3.81, 3.112, 16.069], [8.226, 10.105, 18.883], [7.814, 4.829, 24.625], [6.521, 3.076, 24.257], [3.54, 6.972, 15.288], [9.184, 4.828, 23.155], [7.96, 2.893, 20.335], [0.785, 7.964, 18.758], [7.346, 10.006, 20.606], [0.121, 1.327, 24.683], [6.351, 3.938, 19.632], [9.017, 1.182, 20.975], [5.375, 1.326, 24.688], [3.553, 3.212, 18.896], [0.742, 1.413, 17.59], [1.267, 10.076, 24.263], [0.12, 4.828, 24.684], [2.521, 6.58, 22.681], [1.384, 7.203, 17.021], [3.592, 8.232, 17.011], [10.396, 9.468, 17.605], [2.472, 10.2, 20.556], [10.297, 10.076, 22.872], [2.738, 8.931, 18.8], [3.81, 1.233, 21.042], [5.045, 10.077, 22.875], [6.521, 6.576, 24.256], [2.562, 1.33, 24.639], [5.374, 8.326, 24.688], [4.749, 2.924, 20.393], [9.184, 1.327, 23.155], [0.566, 4.326, 18.323], [2.519, 3.081, 22.68], [7.772, 6.581, 22.67], [3.589, 6.735, 20.179], [8.139, 4.536, 16.957], [2.562, 8.329, 24.637], [3.934, 8.326, 23.165], [6.451, 2.163, 16.476], [0.696, 0.087, 15.981], [5.374, 4.827, 24.688], [7.813, 8.328, 24.624], [8.927, 4.747, 20.915], [10.161, 0.62, 19.121], [8.354, 2.414, 16.438], [0.12, 8.326, 24.685], [5.045, 3.077, 22.875], [8.963, 8.432, 21.098], [6.521, 10.076, 24.257], [9.185, 8.327, 23.154], [1.697, 6.469, 19.898], [0.624, 9.499, 20.134], [4.255, 6.628, 18.305], [5.046, 6.576, 22.873], [3.932, 4.826, 23.166], [2.519, 10.083, 22.681], [3.903, 4.808, 21.01], [0.465, 4.737, 15.686], [3.75, 8.504, 21.088], [8.076, 5.51, 14.413], [4.508, 0.887, 15.404], [7.963, 8.968, 16.716], [1.235, 1.825, 15.114], [6.632, 8.069, 20.157], [9.37, 6.904, 18.784], [5.975, 5.896, 15.197], [1.034, 6.806, 14.434], [1.833, 4.808, 13.181], [5.39, 4.41, 17.226], [0.966, 0.775, 12.44], [0.222, 2.88, 13.257], [1.263, 1.41, 20.203], [1.771, 3.223, 16.79], [1.315, 3.837, 20.458], [8.991, 0.522, 15.976], [5.321, 9.148, 16.664], [9.47, 9.681, 12.006]]}, "structure_after_r2SCAN": {"cell_angstrom": [10.5, 10.5, 30.0], "elements": "O O O O O O Si O Si Si Si O O O O O Si Si Si O O O O O O Si Si Si O O O Si O O O O Si O O O O Si O O O O Si Si O O Si Si O O Si O O O O O Si Si Si Si O O O Si O O O Si O O Hf O O Hf O Hf O O O Hf O Hf O O O O Hf O Hf Hf Hf Hf O O O O O O Hf O O O Hf O Hf O O O O Hf O O Hf Hf O O O Hf O O Hf O Hf O O O Hf Hf O O O Hf Hf O O O O Hf O O O O Eu Ac Ac O O O O Ac O Ac O Ac O Eu Ac O O O", "tags": "10111001101101000101001001100010000101111001000010001111001111100101010121112212222122111221211121121122211112112222121221122112211122122111222111111111111111111111", "positions_angstrom": [[7.881, 2.681, 9.841], [5.072, 6.774, 6.61], [5.464, 6.106, 10.076], [7.809, 4.245, 11.817], [1.353, 8.443, 12.004], [7.881, 7.636, 6.272], [1.552, 8.604, 6.615], [6.29, 8.331, 11.026], [3.866, 6.089, 9.85], [4.148, 9.952, 6.447], [8.1, -0.004, 11.745], [3.221, 7.607, 10.136], [2.979, 3.093, 6.517], [3.412, 2.925, 12.233], [3.766, 5.393, 8.339], [9.77, 1.144, 8.704], [4.413, 2.364, 6.748], [6.492, 8.324, 12.643], [8.202, 1.289, 9.108], [3.157, 5.045, 10.82], [1.189, 4.68, 8.098], [5.832, 3.13, 6.44], [8.63, 3.129, 14.472], [2.469, 7.542, 7.479], [9.342, 5.638, 5.551], [1.671, 8.156, 10.401], [4.365, 1.66, 11.795], [9.357, 4.074, 5.998], [6.7, 7.83, 8.464], [0.802, 9.751, 7.478], [0.883, 6.828, 9.929], [0.252, 5.694, 8.96], [4.373, 0.968, 5.9], [9.897, 6.681, 7.959], [2.63, 5.498, 6.016], [8.043, 6.502, 10.403], [3.447, 0.871, 8.901], [8.269, 1.598, 12.142], [1.061, 9.582, 9.841], [4.41, 5.398, 13.097], [9.688, 5.659, 12.587], [7.42, 2.819, 6.72], [1.883, 1.278, 8.718], [5.088, 7.98, 13.424], [0.444, 3.66, 5.91], [4.423, 2.023, 8.336], [1.805, 4.212, 6.642], [0.62, 0.262, 8.718], [5.805, 2.416, 11.471], [3.784, 10.035, 8.04], [9.432, 7.019, 6.419], [6.34, 7.835, 6.886], [4.502, 0.685, 13.027], [9.9, 4.795, 10.042], [6.651, 7.193, 9.956], [0.293, 9.348, 14.132], [8.34, 2.939, 5.312], [7.462, 1.465, 7.653], [7.54, 7.29, 13.217], [3.817, 0.85, 10.482], [3.239, 4.534, 12.355], [8.899, 5.388, 11.206], [4.747, 6.566, 14.197], [3.541, 6.37, 7.064], [8.438, 3.956, 7.396], [7.748, 0.094, 10.118], [2.795, 9.296, 5.742], [7.356, 2.75, 11.365], [5.598, 9.187, 6.322], [7.018, 9.887, 12.803], [0.24, 7.899, 5.875], [0.424, 9.762, 12.543], [7.654, 2.933, 22.392], [6.335, 1.283, 20.182], [8.039, 6.688, 20.22], [2.542, 9.648, 15.966], [7.654, 9.934, 22.393], [3.816, 1.18, 22.889], [9.153, 6.831, 15.591], [1.15, 6.429, 23.984], [7.698, 1.182, 24.349], [10.182, 6.431, 22.59], [10.182, 2.93, 22.592], [9.887, 5.435, 16.995], [2.445, 4.679, 24.36], [1.151, 2.929, 23.985], [8.816, 2.229, 18.421], [3.835, 3.176, 15.789], [8.187, 10.002, 18.639], [7.698, 4.681, 24.348], [6.405, 2.928, 23.979], [3.468, 6.911, 15.159], [9.068, 4.68, 22.877], [7.864, 2.75, 20.092], [0.667, 7.841, 18.566], [7.274, 9.87, 20.319], [0.004, 1.179, 24.405], [6.272, 3.818, 19.454], [8.903, 1.034, 20.742], [5.258, 1.178, 24.41], [3.534, 3.023, 18.598], [0.762, 1.288, 17.441], [1.151, 9.928, 23.985], [0.004, 4.68, 24.406], [2.404, 6.433, 22.403], [1.102, 6.9, 16.88], [3.608, 8.149, 16.852], [10.366, 9.349, 17.393], [2.357, 10.071, 20.306], [10.18, 9.929, 22.594], [2.618, 8.766, 18.586], [3.709, 1.088, 20.792], [4.929, 9.929, 22.597], [6.405, 6.428, 23.978], [2.445, 1.182, 24.362], [5.258, 8.178, 24.41], [4.658, 2.765, 20.122], [9.068, 1.18, 22.877], [0.466, 4.21, 18.124], [2.403, 2.934, 22.402], [7.655, 6.433, 22.392], [3.456, 6.588, 19.959], [8.117, 4.465, 16.733], [2.446, 8.182, 24.359], [3.817, 8.179, 22.888], [6.41, 2.059, 16.341], [0.694, 0.021, 15.826], [5.258, 4.679, 24.41], [7.697, 8.181, 24.347], [8.845, 4.602, 20.684], [10.097, 0.501, 18.883], [8.292, 2.362, 16.259], [0.004, 8.178, 24.407], [4.929, 2.929, 22.597], [8.863, 8.287, 20.846], [6.405, 9.928, 23.979], [9.068, 8.179, 22.877], [1.574, 6.343, 19.691], [0.521, 9.378, 19.926], [4.171, 6.503, 18.118], [4.929, 6.428, 22.596], [3.816, 4.679, 22.889], [2.403, 9.935, 22.403], [3.784, 4.653, 20.751], [0.35, 4.566, 15.442], [3.638, 8.353, 20.846], [8.009, 5.378, 14.303], [4.396, 0.864, 15.297], [7.965, 8.899, 16.426], [1.392, 1.67, 14.957], [6.569, 7.952, 19.857], [9.268, 6.793, 18.579], [5.932, 5.952, 15.127], [0.963, 6.792, 14.274], [1.853, 4.791, 13.097], [5.381, 4.368, 17.042], [0.903, 0.743, 12.282], [0.238, 2.876, 13.19], [1.162, 1.27, 20.017], [1.804, 3.155, 16.623], [1.146, 3.735, 20.266], [9.055, 0.527, 15.82], [5.278, 9.073, 16.559], [9.43, 9.609, 11.868]]}, "run_times": ["melt and quench of 2 cells with the learned potential PET-MAD, 64 runs (164 atoms): 3,180 to 7,196 s each on 4 vCPUs (AMD EPYC).", "r²SCAN relaxation in VASP, 128 runs (164 atoms): 1,221 to 12,076 s each on 16 vCPUs (AMD EPYC, Intel Xeon).", "HSE06 single point in VASP, 4 runs (164 atoms): 1,514 to 2,201 s each on 16 vCPUs (AMD EPYC)."]}